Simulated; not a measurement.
{"formula": "Ti5Bi2As2", "space_group": "Cmce", "property": "orbital make-up of the electronic states", "method": {"name": "r²SCAN, with Löwdin's projections of the states", "program": "our DFT code", "known_error": "In our tests on 61 crystals, our DFT code and VASP agreed within 0.05 eV on a centre and 1 point on a share nine times in ten, but another choice of orbitals often changes a share by 10 to 60% of itself, and typically moves a centre by 0.1 eV, or by 0.3 for an early metal's d and 0.7 for a metal's p."}, "notes": ["Our DFT code projects the states on free atoms' orbitals, made orthogonal by Löwdin's method, and our own script averages over energy, so counts and shares are approximate.", "A shell's centre is the mean energy of the middle 80% of its filled states, over all its element's atoms, and its marks are the means around their 10% and 90% points. Its count includes its share of the bonds, so a formally empty shell has one too.", "Energies are from the Fermi level, and states are counted down to −17 eV. A shell may have gaps between its marks, so its centre is a mean and needn't be a level. Weight in a distant band can pull a mark far out, and the centre too.", "Densities of states are of both spins, and are converged to about 5%, except beside narrow peaks and in dips. Those at the Fermi level are averaged over about 0.1 eV, so beside a steep edge they take in its tail.", "The rest of the states lies in shells that aren't named, such as most elements' outer s, or in no orbital, as between the atoms. Most metals' empty p shells aren't projected on, so their neighbours' counts and shares take in part of that weight.", "These states are calculated without spin–orbit coupling, which would split Bi 6p."], "caution": "The crystal's structure or ground state is in some doubt; see the notes after the results.", "values": {"filled_shells": {"Ti 3d": {"electrons_per_atom": 3.0, "centre_eV": -1.85, "lower_mark_eV": -5.5, "upper_mark_eV": -0.3}, "Bi 6s": {"electrons_per_atom": 1.7, "centre_eV": -11.59, "lower_mark_eV": -12.3, "upper_mark_eV": -9.4}, "Bi 6p": {"electrons_per_atom": 3.8, "centre_eV": -3.22, "lower_mark_eV": -5.3, "upper_mark_eV": -1.4}, "As 4s": {"electrons_per_atom": 1.5, "centre_eV": -12.21, "lower_mark_eV": -13.3, "upper_mark_eV": -9.8}, "As 4p": {"electrons_per_atom": 3.8, "centre_eV": -4.43, "lower_mark_eV": -6.1, "upper_mark_eV": -2.5}}, "states_at_the_fermi_level_per_eV_per_atom": 0.63, "mean_states_per_eV_per_atom_in_ranges_from_the_fermi_level": {"−1.5 to 0 eV": 0.67, "−0.3 to 0 eV": 0.68, "0 to 0.3 eV": 0.69, "0 to 1.5 eV": 1.1}, "shares_at_the_fermi_level_percent": {"Ti 3d": 85, "Bi 6p": 7, "As 4p": 2, "the rest": 5}, "states_at_the_fermi_level_per_eV_per_atom_of_its_element": {"Ti 3d": 0.95, "Bi 6s": 0.009, "Bi 6p": 0.2, "As 4s": 0.01, "As 4p": 0.069}}, "structure": {"cell": {"a": 13.85, "b": 7.057, "c": 7.029}, "sites": [["Ti", "4a", 0, 0, 0], ["Ti", "16g", 0.1142, 0.145, 0.3447], ["Bi", "8d", 0.2063, 0, 0], ["As", "8f", 0, 0.1489, 0.643]], "relaxed_in": "r²SCAN", "starting_structure": "a calculated one from the Alexandria database"}, "ground_state": {"method": "r²SCAN", "program": "our DFT code", "energy_above_hull_meV_per_atom": 78, "magnetic_order": "antiferromagnetic", "kind_of_order_is_decided_in_this_method": false}, "notes_on_the_results": {"notes": ["Within 1.5 eV of the Fermi level the density of states, per eV and atom and averaged over about 0.1 eV, is highest (1.69) at the upper end of that range. Within 1.5 eV of the Fermi level it is lowest (0.29) at −1.30 eV.", "The remaining notes are on the crystal's structure and ground state.", "The magnetic order is undecided, since the lowest states are too close to rank with confidence. Only some starts reach its moments, and DFT often gives such a metal moments that the real one lacks, so this one's may not be real."]}, "run_times": {"this_property": ["Our DFT code, r²SCAN single point with density of states (18 atoms, 180 k-points, 1,210-point k-mesh for the density of states, spin-polarised): 11 min on 16 vCPUs (Intel Xeon)."]}}